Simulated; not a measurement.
{"formula": "RbLi2CeI6", "space_group": "R3", "property": "Bader charges", "method": {"name": "r²SCAN+U (U = 1 eV on Ce), with Bader's analysis of the density", "program": "our DFT code", "known_error": "In our tests on over 100 crystals, our DFT code's and VASP's mean charges of an element differed by 0.01 e in the median, and by about 0.3 e at most, in perchlorates, where our DFT code's match a calculation with all the electrons."}, "notes": ["A Bader charge is not an oxidation state: in a salt it's usually smaller, and in an alloy it also counts how the atoms share the space.", "Our own script averages the atoms' charges, and gives any maximum of the density on a bond between two like atoms of a non-metal or metalloid to those atoms.", "The values leave out spin–orbit coupling.", "The remaining notes are on the crystal's structure and ground state.", "In our tests on UO₂, CeO₂ and CeF₃, the gap in r²SCAN+U was about 1 to 3 eV too narrow (against the measured gaps in Chen and Kaltsoyannis, J. Phys. Chem. C 126, 11426, 2022; Lukens et al., Chemical Science, 2023; and Itoh et al., Journal of Luminescence, 2009).", "r²SCAN+U can choose the wrong magnetic order, or give one to a crystal that really has none."], "caution": "The crystal's structure or ground state is in some doubt; see the notes after the results.", "structure": {"cell": {"a": 8.026, "c": 21.666}, "sites": [["Rb", "3a", 0, 0, 0], ["Li", "3a", 0, 0, 0.2073], ["Li", "3a", 0, 0, 0.7159], ["Ce", "3a", 0, 0, 0.5229], ["I", "9b", 0.0043, 0.6489, 0.4562], ["I", "9b", 0.0889, 0.3368, 0.2853]], "relaxed_in": "r²SCAN+U (U = 1 eV on Ce)", "starting_structure": "a calculated one from the Alexandria database"}, "values": {"mean_charges_e": {"Rb": 0.84, "Li": 0.92, "Ce": 1.88, "I": -0.76}, "mean_basin_volumes_Å3": {"Rb": 30.0, "Li": 4.6, "Ce": 23.2, "I": 55.6}}, "ground_state": {"method": "r²SCAN+U", "program": "our DFT code", "energy_above_hull_meV_per_atom": 50, "magnetic_order": "ferromagnetic", "kind_of_order_is_decided_in_this_method": false}, "notes_on_the_results": {"notes": ["The remaining notes are on the crystal's structure and ground state.", "The competing phase LiI in space group P6_3mc has its ions in tetrahedra, and isn't the usual form, which is rock salt.", "The magnetic order is undecided, since the lowest states are too close to rank with confidence. The spins lie 8.0 Å or more apart and hardly couple, so they would be paramagnetic at all but the lowest temperatures."]}, "run_times": {"this_property": ["Our DFT code, r²SCAN+U single point with Bader charges (10 atoms, 128 k-points, spin-polarised): 48 s on 16 vCPUs (Intel Xeon)."]}}